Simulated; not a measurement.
{"formula": "KZnInSe3", "space_group": "P2_1/m", "property": "orbital make-up of the electronic states", "method": {"name": "r²SCAN+rVV10, with Löwdin's projections of the states", "program": "our DFT code", "known_error": "In our tests on 61 crystals, our DFT code and VASP agreed within 0.05 eV on a centre and 1 point on a share nine times in ten, but another choice of orbitals often changes a share by 10 to 60% of itself, and typically moves a centre by 0.1 eV, or by 0.3 for an early metal's d and 0.7 for a metal's p."}, "notes": ["Our DFT code projects the states on free atoms' orbitals, made orthogonal by Löwdin's method, and our own script averages over energy, so counts and shares are approximate.", "A shell's centre is the mean energy of the middle 80% of its filled states, over all its element's atoms, and its marks are the means around their 10% and 90% points. Its count includes its share of the bonds, so a formally empty shell has one too.", "In our tests against measurement (in arXiv:1505.05245 and arXiv:2007.11150), r²SCAN put the d states of Zn and Cd 1.6 to 3.2 eV too high.", "Energies are from the valence-band top, and states are counted down to −17 eV. A shell may have gaps between its marks, so its centre is a mean and needn't be a level. Weight in a distant band can pull a mark far out, and the centre too.", "The shares of the highest filled and the lowest empty state are means over any states that are degenerate with them. Those within 0.3 eV can differ, since a flatter band nearby can outweigh that state.", "The rest of the states lies in shells that aren't named, such as most elements' outer s, or in no orbital, as between the atoms. At the lowest empty state it is so large that the named shells are a poor description. Most metals' empty p shells aren't projected on, so their neighbours' counts and shares take in part of that weight.", "These states are calculated without spin–orbit coupling, which would split In 5p and Se 4p.", "The remaining notes are on the crystal's structure and ground state.", "The gap in r²SCAN+rVV10 is typically 20 to 30% too narrow, by our tests."], "values": {"filled_shells": {"K 3p": {"electrons_per_atom": 6.0, "centre_eV": -13.42, "lower_mark_eV": -13.6, "upper_mark_eV": -13.1}, "Zn 3d": {"electrons_per_atom": 10.0, "centre_eV": -6.32, "lower_mark_eV": -6.5, "upper_mark_eV": -5.9}, "In 5s": {"electrons_per_atom": 1.0, "centre_eV": -5.42, "lower_mark_eV": -11.3, "upper_mark_eV": -4.0}, "In 5p": {"electrons_per_atom": 1.6, "centre_eV": null, "lower_mark_eV": null, "upper_mark_eV": -1.4}, "Se 4p": {"electrons_per_atom": 4.9, "centre_eV": -1.84, "lower_mark_eV": -4.6, "upper_mark_eV": -0.5}}, "shares_within_0.3_eV_of_the_valence_band_top_percent": {"Se 4p": 94, "Zn 3d": 2, "In 5p": 1, "the rest": 2}, "shares_within_0.3_eV_of_the_conduction_band_bottom_percent": {"In 5s": 40, "Se 4p": 34, "In 5p": 3, "the rest": 23}, "shares_of_the_highest_filled_state_percent": {"Se 4p": 96, "Zn 3d": 3, "the rest": 2}, "shares_of_the_lowest_empty_state_percent": {"In 5s": 32, "Se 4p": 18, "In 5p": 3, "the rest": 48}}, "structure": {"cell": {"a": 8.866, "b": 3.962, "c": 9.57, "beta": 106.44}, "sites": [["K", "2e", 0.2039, 0.25, 0.2428], ["Zn", "2e", 0.0837, 0.25, 0.605], ["In", "2e", 0.6627, 0.25, 0.1218], ["Se", "2e", 0.1207, 0.25, 0.8675], ["Se", "2e", 0.531, 0.25, 0.8315], ["Se", "2e", 0.793, 0.25, 0.4708]], "relaxed_in": "r²SCAN+rVV10", "starting_structure": "a calculated one from the Alexandria database"}, "ground_state": {"method": "r²SCAN+rVV10", "program": "our DFT code", "energy_above_hull_meV_per_atom": 57, "magnetic_order": "none"}, "notes_on_the_results": {"notes": ["Part of In 5p lies far down, among the s bands, which pull its lower mark down to −12.5 eV, and can pull its centre too, which comes out at −5.38 eV, so neither is given as a value.", "The highest energy at which K 3p holds most of the states is −13.30 eV, and the next band begins 0.05 eV above that."]}, "run_times": {"this_property": ["Our DFT code, r²SCAN+rVV10 single point with density of states (12 atoms, 63 k-points, 588-point k-mesh for the density of states): 66 s on 16 vCPUs (Intel Xeon)."]}}